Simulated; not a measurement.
{"formula": "Bi12TiO20", "space_group": "I23", "property": "the elastic constants, and the bulk, shear and Young's moduli", "method": {"name": "small strains, starting from the crystal as relaxed in rev-vdW-DF2", "program": "VASP 6.6.1", "run_in": "rev-vdW-DF2", "as_run": ["VASP strained the relaxed crystal, in rev-vdW-DF2."], "in_general": "The cell is strained slightly along each independent direction, its atoms are relaxed, and the elastic constants are read from the stresses, in the ground state's own method and magnetic order. The moduli are Hill's means for a dense polycrystal at 0 K. They say how a perfect crystal gives at first, and nothing of when it yields or breaks. Our DFT code, VASP or ABINIT gives the forces and stresses, and our own scripts fit the constants to them. Outside our DFT code they also relax the atoms, and they correct VASP's stress for its cutoff."}, "notes": ["VASP strained the relaxed crystal, in rev-vdW-DF2."], "structure": {"cell": {"a": 10.216}, "sites": [["Bi", "24f", 0.014, 0.1766, 0.3191], ["Ti", "2a", 0, 0, 0], ["O", "8c", 0.1936, 0.1936, 0.1936], ["O", "8c", 0.3964, 0.3964, 0.3964], ["O", "24f", 0.0119, 0.3678, 0.7534]], "relaxed_in": "rev-vdW-DF2", "starting_structure": "a calculated one from the Materials Project"}, "values": {"bulk_modulus_in_GPa": 59, "shear_modulus_in_GPa": 32, "Young's_modulus_in_GPa": 82}, "notes_on_the_results": {"notes": ["Elastic constants in GPa (atoms relaxed under strains of about 1%): C₁₁ = 122, C₁₂ = 27.1, C₄₄ = 24.9.", "A polycrystal, by Hill's mean: bulk modulus 58.7 GPa, shear modulus 32.3 GPa, Young's modulus 81.9 GPa, Poisson's ratio 0.27."]}, "run_times": {"this_calculation": ["The learned potential PET-OMat, finite-difference Hessian to precondition DFT's relaxation, 3 runs (33 atoms): 5 to 10 s each on 4 vCPUs (AMD EPYC), summing to 24 s.", "VASP, rev-vdW-DF2 relaxation in a fixed cell for the elastic constants, 3 runs (33 atoms, 32 k-points): from 2.6 min (2 steps) to 23 min (4 steps) on 32 vCPUs (AMD EPYC), summing to 37 min.", "Together these used 20 vCPU-hours."]}}